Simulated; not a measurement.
{"formula": "FeO(OH)", "space_group": "Pmn2_1", "property": "magnetocrystalline anisotropy and orbital moments", "method": {"name": "r²SCAN with spin–orbit coupling, in the projected form, by second variation, without the spins' canting", "program": "dft", "known_error": "On insulators with first-row d³ or high-spin d⁵ ions in our tests, it missed the measured anisotropy by up to 0.35 meV per magnetic atom. On eight of those in the DFT code, second variation missed by up to 0.13 meV, which was half of that crystal's measured value, and gave the wrong sign for one with a tiny anisotropy. r²SCAN has no unique form for spins that can tilt. On 60 random magnets with small cells, in the DFT code but with older PAW data and coarser k-meshes, the spin–orbit part in its multicollinear form, which we trust less, differed from the projected form's by a median of 21%, and had the other sign for 6."}, "notes": ["The anisotropy is for 0 K, and includes the dipolar energy. We haven't tested the orbital moments against measurements.", "An element's sites are numbered as they come in the structure.", "The remaining notes are on the crystal's structure and ground state.", "The measured crystal that matches it was made under high pressure, and may be only metastable at normal pressure.", "A real form can lie above another if it is made at high pressure or temperature. DFT can also misrank two forms, as r²SCAN puts rutile above anatase, and hcp Co above bcc.", "In our tests on oxides, the gap in r²SCAN with a U missed measured ones by 0.5 eV on average, and was about as often too wide as too narrow.", "r²SCAN+U can choose the wrong magnetic order, or give one to a crystal that really has none."], "caution": "Some of these results are doubtful; see the notes after them.", "structure": {"cell": {"a": 3.011, "b": 4.457, "c": 4.967}, "sites": [["Fe", "2a", 0, 0.2197, 0], ["O", "2a", 0, 0.0068, 0.3399], ["O", "2a", 0, 0.4955, 0.6447], ["H", "2a", 0, 0.3199, 0.5202]], "relaxed_in": "r²SCAN+U (U = 2.5 eV on Fe)", "starting_structure": "a measured one from the Crystallography Open Database"}, "values": {"anisotropy_constant_MJ_per_m3": 0.15, "anisotropy_energy_meV_per_magnetic_atom": 0.032, "easy_axis": "a", "hard_axis": "c", "direction_is_clear_of_the_known_error": false, "orbital_moments_μB": {"spins along a": {"Fe": 0.016}, "spins along b": {"Fe": 0.017}}}, "measured": ["Measured on FeO(OH) (α (goethite), Pnma): magnetic anisotropy constant 0.06 MJ/m³."], "ground_state": {"method": "r²SCAN+U", "program": "dft", "energy_above_hull_meV_per_atom": 6, "magnetic_order": "antiferromagnetic"}, "notes_on_the_results": {"notes": ["In the calculated order, spins are parallel out to 3.01 Å, and opposed in all of the Fe–Fe pairs at 3.50 Å and in all at 3.83 Å. The real crystal's pattern can be another.", "Spin–orbit coupling is added to the collinear state by second variation. In r²SCAN the spin moments within atomic spheres are Fe ±3.79, O1 ±0.09, O2 ±0.04 μB. This calculation leaves out the U, so its moments and gap differ from the ground state's. Without spin–orbit coupling, and on a rough k-mesh, the gap is about 1.3 eV.", "The easiest direction comes out as a. Spins along b cost 0.0322 meV per magnetic atom more, and along c, the hardest, 0.1424. The barrier between the first two is K = 0.155 MJ/m³, to within about 0.011 from the k-points and their smearing. K is less than semilocal functionals usually miss by in an insulator, so which direction is easier isn't settled.", "In meV per magnetic atom, the energy along b less that along a is made of −0.067 from spin–orbit coupling in second variation and +0.099 from the dipolar fields between the atoms (without a sample's shape). Half the change in each element's spin–orbit energy is Fe −0.053, O −0.011, H +0.000. That splits what two elements cause together equally between them, and would add up to the first part if second order were exact.", "Orbital moments are means over a site's atoms, projected on orthogonalised (Löwdin) atomic orbitals, in second variation, and positive where parallel to the atom's spin.", "The dipolar part is summed over the spin density of the run without spin–orbit coupling. It leaves out each atom's field on itself, taking an atom to be all the points that lie nearest to it. With touching spheres as the atoms, it would be +0.093 meV per magnetic atom, in place of +0.099.", "In its projected form, r²SCAN sees the spin density only along the direction that is being tested, so a tilt of the spins away from that direction has no exchange field. Symmetry lets the spins cant when they lie along some of these directions. The projected form leaves out the energy of that canting, which can exceed the whole anisotropy, and reverse its sign. Second variation in the multicollinear form, which includes canting but can also give an ion a false anisotropy, above all one of spin ½, would make the whole energy along b less that along a +0.0026 meV per magnetic atom, in place of +0.0322.", "The finest k-mesh has 1,280 points, with a smearing of 0.05 eV. The directions are compared by their free energies at that smearing. The PAW data and the cutoff, of 594 eV, are the defaults of the DFT code.", "The remaining notes are on the crystal's structure and ground state.", "The crystal lies 6 meV per atom above another structure of this formula, a measured one (COD 2211652) in space group Pnma."]}, "run_times": {"this_property": ["r²SCAN single point (8 atoms, 160 k-points, spin-polarised): 12 s on 4 vCPUs (Intel Xeon).", "NumPy and SciPy, dipolar sum over the spin density: 4 s on 4 vCPUs (Intel Xeon).", "r²SCAN single point with force-theorem magnetic anisotropy, continued from the converged state, 2 runs (8 atoms, 160 k-points, 1,280-point k-mesh for the non-self-consistent bands, spin-polarised): 87 s to 1.8 min each on 4 vCPUs (Intel Xeon).", "Together these used 14 vCPU-minutes."]}}